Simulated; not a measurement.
{"formula": "Ti2AgZn", "space_group": "P4mm", "property": "orbital make-up of the electronic states", "method": {"name": "r²SCAN, with Löwdin's projections of the states", "program": "our DFT code", "known_error": "In our tests on 61 crystals, our DFT code and VASP agreed within 0.05 eV on a centre and 1 point on a share nine times in ten, but another choice of orbitals often changes a share by 10 to 60% of itself, and typically moves a centre by 0.1 eV, or by 0.3 for an early metal's d and 0.7 for a metal's p."}, "notes": ["Our DFT code projects the states on free atoms' orbitals, made orthogonal by Löwdin's method, and our own script averages over energy, so counts and shares are approximate.", "A shell's centre is the mean energy of the middle 80% of its filled states, over all its element's atoms, and its marks are the means around their 10% and 90% points. Its count includes its share of the bonds, so a formally empty shell has one too.", "In our tests against measurement (in arXiv:1505.05245 and arXiv:2007.11150), r²SCAN put the d states of Zn and Cd 1.6 to 3.2 eV too high.", "Energies are from the Fermi level, and states are counted down to −12 eV, or −17 for Ti 3d and Zn 3d. A shell may have gaps between its marks, so its centre is a mean and needn't be a level. Weight in a distant band can pull a mark far out, and the centre too.", "Densities of states are of both spins, and are converged to about 5%, except beside narrow peaks and in dips. Those at the Fermi level are averaged over about 0.1 eV, so beside a steep edge they take in its tail.", "The rest of the states lies in shells that aren't named, such as most elements' outer s, or in no orbital, as between the atoms. Most metals' empty p shells aren't projected on, so their neighbours' counts and shares take in part of that weight."], "values": {"filled_shells": {"Ti 3d": {"electrons_per_atom": 3.0, "centre_eV": -1.41, "lower_mark_eV": -3.3, "upper_mark_eV": -0.5}, "Ag 4d": {"electrons_per_atom": 9.8, "centre_eV": -5.29, "lower_mark_eV": -6.4, "upper_mark_eV": -4.2}, "Zn 3d": {"electrons_per_atom": 10.0, "centre_eV": -7.58, "lower_mark_eV": -7.9, "upper_mark_eV": -7.0}}, "states_at_the_fermi_level_per_eV_per_atom": 0.52, "mean_states_per_eV_per_atom_in_ranges_from_the_fermi_level": {"−1.5 to 0 eV": 0.83, "−0.3 to 0 eV": 0.5, "0 to 0.3 eV": 0.84, "0 to 1.5 eV": 1.11}, "shares_at_the_fermi_level_percent": {"Ti 3d": 72, "Ag 4d": 2, "the rest": 26}, "states_at_the_fermi_level_per_eV_per_atom_of_its_element": {"Ti 3d": 0.75, "Ag 4d": 0.037, "Zn 3d": 0.01}}, "structure": {"cell": {"a": 2.909, "c": 7.702}, "sites": [["Ti", "1a", 0, 0, 0], ["Ti", "1b", 0.5, 0.5, 0.2503], ["Ag", "1a", 0, 0, 0.5206], ["Zn", "1b", 0.5, 0.5, 0.7524]], "relaxed_in": "r²SCAN", "starting_structure": "a calculated one from the Alexandria database"}, "ground_state": {"method": "r²SCAN", "program": "our DFT code", "energy_above_hull_meV_per_atom": 53, "magnetic_order": "none"}, "notes_on_the_results": {"notes": ["Within 1.5 eV of the Fermi level the density of states, per eV and atom and averaged over about 0.1 eV, is highest (1.78) at +1.20 eV. Within 1.5 eV of the Fermi level it is lowest (0.32) at −0.40 eV."]}, "run_times": {"this_property": ["Our DFT code, r²SCAN single point with density of states (4 atoms, 720 k-points, 4,761-point k-mesh for the density of states): 37 s on 4 vCPUs (AMD EPYC)."]}}